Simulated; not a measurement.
{"fragment": "COH", "formula": "CHO", "face": "RhAl(110)", "about": "Part of a network of reactions for the thermal atomic layer deposition of RhAl on itself. The slab was cut from the crystal at rev-vdW-DF2's lattice (a = 2.990 Å), and is 6.4 Å thick, with its lowest 50% of atoms held and Al and Rh outermost. In rev-vdW-DF2 it had the lowest surface energy of 8 endings of 5 low-index faces that aren't polar, each in its smallest cell, at chemical potentials midway between those of the film's equilibria with its two neighbouring solids. In rev-vdW-DF2's tests of this slab with Cl, CO and an adatom, a finer k-mesh than the energies' moved an energy of adsorption by up to 0.04 eV (2.3%), a wider cell (where the site was the same) by 0.009 eV (0.5%), and more held layers by 0.06 eV (3.7%), where the percentages are of those energies' mean size.", "method": "Plane-wave PAW DFT. rev-vdW-DF2 made the structures and vibrations, from starts that learned potentials proposed, and r²SCAN+rVV10, optB88-vdW and RPBE are single points on those structures. optB88-vdW is close kin to rev-vdW-DF2, so their agreement shows little, and RPBE has no dispersion, so it binds large fragments too weakly. A star marks what is adsorbed. Each fragment is alone in its cell on a clean face, where a film that grows is crowded and rough. Energies are electronic, with no zero-point energy unless they say so. The slab is Al32Rh32, with its lowest 32 atoms held, in a cell of 1.01 nm² by 22.5 Å, with a dipole correction. Its k-mesh is 2×2 shifted for structures and 3×3 for energies, which are extrapolated from a Gaussian smearing of 0.2 eV. Each energy had a search for lower electronic states. rev-vdW-DF2's also tested for a magnet, and the other methods have spin only where it found one. Free molecules and solids were relaxed in rev-vdW-DF2 too, in cells and meshes of their own, and each method has one cutoff for them and the slab. Atoms count as bonded within 1.22 times the sum of their covalent radii plus 0.1 Å, and hollows of different stacking aren't told apart. Wavenumbers are with the slab held still, so by the reduced mass the stretch of a bond to one of its atoms is too low, by up to about half where that atom is much the lighter.", "search": "The learned potential PET-MAD relaxed 40 starts, which were made by docking it at random sites. It then tried 16 changes to the lowest. Another learned potential relaxed 96 more starts. DFT relaxed 2 of the proposed structures.", "known_errors": ["Against 9 binding energies of H, O and small molecules on Ru, Rh and Ir, derived from measurements, the mean absolute error was 0.33 eV (29% of the mean size) in rev-vdW-DF2, 0.49 (43%) in r²SCAN+rVV10, 0.33 (29%) in optB88-vdW and 0.29 (25%) in RPBE. In rev-vdW-DF2, all of them were too strong. RPBE's error is mostly that of NH₃ and two alkanes, which it binds too weakly or not at all. In rev-vdW-DF2, 7 differences between them of over 0.2 eV (0.61 on average) were 25% off, and 100% had the right sign. So rev-vdW-DF2 missed our pass mark (0.2 eV and 25%, with differences under 50% off and 85% right in sign). Trends between faces are barely tested. No measured case had a halogen, a precursor or a large ligand, or was on Mo or a compound.", "A random 75 early fragments were searched again, about three times as hard and from another seed. In rev-vdW-DF2 that found a state over 0.1 eV lower (3% of a mean formation energy) in 6 of them, by at most 0.8 eV. The larger ones among them had had about 50 to 65 starts on PET-MAD, where later ones have 112."], "first_starts_that_became_something_else_on_PET-MAD": {"CO* + H*": 8}, "formation_energy_eV": {"reaction": "CH4(g) + H2O(g) → COH* + 2.5 H2(g)", "rev-vdW-DF2": 1.87, "r²SCAN+rVV10": 2.03, "optB88-vdW": 1.94, "RPBE": 2.42, "range": "0.55 eV, 27% of their mean size (0.16 eV without RPBE)", "signs": "agree"}, "in_rev-vdW-DF2": {"bonded": "C to 2 Rh", "bonds_to_the_slab_Å": {"C1–Rh(s)": [1.96, 1.97]}, "own_bonds_Å": {"C1–O2": 1.31, "O2–H3": 0.98}, "bader_charge_e": -0.3, "bader_charges_e": {"C1": 0.21, "O2": -1.1, "H3": 0.58}, "work_function_eV": {"clean": 5.05, "with_it": 4.64}, "d_band_centre_of_the_bonded_atoms_when_clean_eV": -1.61, "largest_move_of_a_slab_atom_Å": 0.17, "wavenumbers_cm-1": "74 172 287 391 473 486 1138 1297 3494", "poses_and_their_eV_above_it_on_the_structures_mesh": [["C to 2 Rh", 0.0], ["C to 2 Al and 2 Rh", 0.72]], "structure_Å": "C1 0.00 0.00 1.33; O2 0.01 0.02 2.65; H3 -0.52 -0.73 3.00; Rh(s) -0.80 -1.14 -0.05; Rh(s) 0.80 1.12 -0.06"}, "run_times": ["a search for a fragment's poses with the learned potential PET-MAD (67 atoms): 137 s on 16 vCPUs (AMD EPYC).", "relaxations with a learned potential, and not DFT (67 atoms): 11 s on one shared H100.", "rev-vdW-DF2 relaxation of a slab, 3 runs (64 to 67 atoms): 21 to 115 s each on 16 vCPUs (AMD EPYC, Intel Xeon).", "rev-vdW-DF2 single point on a slab, with a search for lower electronic states, 3 runs (64 to 67 atoms): 12 to 144 s each on 16 vCPUs (AMD EPYC).", "r²SCAN+rVV10 single point on a slab, with a search for lower electronic states, 2 runs (64 to 67 atoms): 55 to 95 s each on 16 vCPUs (AMD EPYC).", "optB88-vdW single point on a slab, with a search for lower electronic states, 2 runs (64 to 67 atoms): 19 to 102 s each on 16 vCPUs (AMD EPYC, Intel Xeon).", "RPBE single point on a slab, with a search for lower electronic states, 2 runs (64 to 67 atoms): 16 to 24 s each on 16 vCPUs (AMD EPYC).", "rev-vdW-DF2 force constants of an adsorbate by finite differences in the DFT code (67 atoms): 433 s on 16 vCPUs (Intel Xeon)."]}